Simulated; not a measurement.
{"formula": "MoO3", "space_group": "Pnma", "property": "relaxed structure and ground state", "method": {"name": "B3LYP", "program": "dft", "in_general": "The crystal is relaxed with density functional theory in a plane-wave PAW code, using B3LYP, a hybrid functional that was fitted to molecules, with a fifth of exact exchange, with spin. DFT starts from a learned potential's guess (PET-MAD or PET-OMat) where that lies near the starting structure, and from the starting structure too where the guess goes far. A few collinear magnetic orders are tried wherever a moment survives, and the relaxation keeps the starting symmetry unless such an order lowers it. All this is at 0 K, for perfectly ordered crystals, without zero-point energy, spin–orbit coupling, a Hubbard U or long-range dispersion forces. Here r²SCAN relaxes each crystal first and searches its magnetic orders. B3LYP then relaxes it again on a coarser k-mesh, and its energy is corrected to the usual mesh by the change that r²SCAN shows between the two. In HSE06, where we tested it, that leaves an error of about 2 meV per atom in an insulator, and up to 20 in a metal. Where both functionals give a crystal no moments and a gap of over 0.15 eV, and r²SCAN shows that the coarser mesh displaces its structure, that is corrected in the same way."}, "structure": {"cell": {"a": 16.736, "b": 3.671, "c": 3.94}, "sites": [["Mo", "4c", 0.0901, 0.25, 0.0746], ["O", "4c", 0.0776, 0.25, 0.513], ["O", "4c", 0.1888, 0.25, 0.0318], ["O", "4c", 0.4431, 0.25, 0.4978]], "relaxed_in": "B3LYP", "starting_structure": "a measured one from the Crystallography Open Database", "before_relaxation": {"space_group": "Pnma", "cell": {"a": 13.86, "b": 3.697, "c": 3.962}, "sites": [["Mo", "4c", 0.1013, 0.25, 0.085], ["O", "4c", 0.0881, 0.25, 0.5211], ["O", "4c", 0.2212, 0.25, 0.0348], ["O", "4c", 0.4361, 0.25, 0.5019]]}}, "values": {"volume_Å3_per_atom": 15.13, "density_g_per_cm3": 3.95, "formation_energy_eV_per_atom": -2.054, "band_gap_eV": 3.75, "least_direct_gap_eV": 4.69, "magnetic_order": "none"}, "measured": ["Measured at an unlisted temperature: a = 13.860 Å, b = 3.697 Å and c = 3.962 Å (Sitepu, Powder Diffraction, 2009; COD 9014987). The relaxed volume is 19.2% larger. In the measured cell, the relaxed fractional coordinates put every atom within 0.45 Å of its measured place."], "notes_on_the_results": {"notes": ["Relaxed MoO₃: space group Pnma, 16 atoms in the primitive cell, 15.13 Å³ per atom, 3.95 g/cm³", "Neighbours: Mo has 6 O (4 at 1.66 to 1.94 and 2 at 2.22 to 2.48 Å) [MoO₆ octahedron, uneven bonds, angles 72 to 106°]. O1 has 2 Mo at 1.74 and 2.22 Å (168° apart). O2 has 1 Mo at 1.66 Å. O3 has 3 Mo (2 at 1.94 and 1 at 2.48 Å, the nearest two 142° apart). The shortest Mo–Mo distance is 3.58 Å.", "The strongest bonds, judged by their lengths, form layers, and the shortest contact between those is O–O at 3.38 Å.", "Formation energy: −2.054 eV per atom, from bcc Mo (space group Im-3m) and O₂ molecules.", "Magnetism: no moments.", "r²SCAN had relaxed the crystal to 13.00 Å³ per atom.", "Band gap (B3LYP): 3.75 eV, indirect, from the zone-boundary point k = (0, 0.5, 0.5) to Γ. The least direct gap is 4.69 eV, at Γ. On this structure r²SCAN's gap is 2.43 eV, and its least direct gap is 3.32 eV. Here k is in the reciprocal axes of the conventional cell."]}, "run_times": {"this_calculation": ["r²SCAN single point, 3 runs (16 atoms): from 7 s (30 k-points) to 19 s (50 k-points, spin-polarised) on 4 vCPUs (AMD EPYC), summing to 40 s.", "r²SCAN relaxation (16 atoms, 50 k-points, 12 steps): 46 s on 4 vCPUs (AMD EPYC).", "r²SCAN relaxation (16 atoms, 196 k-points, 2 steps): 7 s on 16 vCPUs (AMD EPYC).", "B3LYP relaxation, 2 runs (16 atoms, 30 k-points): 47 s (2 steps) and 5.8 min (17 steps) on 16 vCPUs (AMD EPYC).", "r²SCAN single point with band energies (16 atoms, 40 k-points, bands at 70 k-points): 4 s on 16 vCPUs (AMD EPYC).", "r²SCAN single point with band energies, 2 runs (16 atoms, 40 k-points): 7 s (bands at 7 k-points) and 10 s (bands at 15 k-points) on 4 vCPUs (AMD EPYC).", "B3LYP single point with band energies (16 atoms, 36 k-points, bands at 2 k-points): 38 s on 16 vCPUs (AMD EPYC).", "Together these used 2.1 vCPU-hours."]}}